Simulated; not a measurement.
{"formula": "Ba3Ag4Sn2", "space_group": "C2/m", "property": "Bader charges", "method": {"name": "r²SCAN, with Bader's analysis of the density", "program": "our DFT code", "known_error": "In our tests on over 100 crystals, our DFT code's and VASP's mean charges of an element differed by 0.01 e in the median, and by about 0.3 e at most, in perchlorates, where our DFT code's match a calculation with all the electrons."}, "notes": ["A Bader charge is not an oxidation state: in a salt it's usually smaller, and in an alloy it also counts how the atoms share the space.", "Our own script averages the atoms' charges, and gives any maximum of the density on a bond between two like atoms of a non-metal or metalloid to those atoms.", "Electrons between the atoms, as in an electride, count as an atom's unless the density has a maximum there.", "The values leave out spin–orbit coupling."], "values": {"mean_charges_e": {"Ba": 1.3, "Ag": -0.58, "Sn": -0.79}, "mean_basin_volumes_Å3": {"Ba": 30.0, "Ag": 30.7, "Sn": 38.4}}, "structure": {"cell": {"a": 12.588, "b": 4.886, "c": 9.57, "beta": 100.43}, "sites": [["Ba", "2a", 0, 0, 0], ["Ba", "4i", 0.3259, 0, 0.3315], ["Ag", "4i", 0.0532, 0, 0.3847], ["Ag", "4i", 0.2805, 0, 0.9429], ["Sn", "4i", 0.398, 0, 0.7177]], "relaxed_in": "r²SCAN", "starting_structure": "a calculated one from the Alexandria database"}, "ground_state": {"method": "r²SCAN", "program": "our DFT code", "energy_above_hull_meV_per_atom": 55, "magnetic_order": "none"}, "run_times": {"this_property": ["Our DFT code, r²SCAN single point with Bader charges (9 atoms, 300 k-points): 18 s on 16 vCPUs (AMD EPYC)."]}}